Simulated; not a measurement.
{"formula": "K2MgZnF6", "space_group": "P4/mmm", "property": "spin–orbit splittings at the band edges", "method": {"name": "r²SCAN with spin–orbit coupling", "program": "dft", "known_error": "In our tests on 11 semiconductors with no atom heavier than tellurium, r²SCAN's split-off energies were typically 5% under the measured ones (in Carrier and Wei, arXiv:cond-mat/0403409), while its gaps are usually too narrow, and its spin splittings have had only one test against measurement (Sakano et al., arXiv:1205.3005)."}, "notes": ["The bands, and so the gap, were made self-consistent with spin–orbit coupling, with no atom moved.", "The crystal has an inversion, which with time reversal keeps every level twofold, so no band's spins are split.", "The remaining notes are on the crystal's structure and ground state.", "The gap of a halide in r²SCAN is typically 25 to 35% too narrow, by our tests."], "structure": {"cell": {"a": 5.677, "c": 4.013}, "sites": [["K", "2e", 0, 0.5, 0.5], ["Mg", "1a", 0, 0, 0], ["Zn", "1c", 0.5, 0.5, 0], ["F", "1b", 0, 0, 0.5], ["F", "1d", 0.5, 0.5, 0.5], ["F", "4j", 0.2469, 0.2469, 0]], "relaxed_in": "r²SCAN", "starting_structure": "a calculated one, made by putting other elements into a structure from the Materials Project or the Crystallography Open Database and relaxing it with the learned potential PET-OMat"}, "values": {"r²SCAN_gap_without_the_coupling_eV": 5.94, "r²SCAN_gap_with_the_coupling_eV": 5.93, "valence_top_at": "A", "conduction_bottom_at": "Γ", "valence_spin_splitting_meV": 0, "valence_spin_splitting_coefficient_α_eV_Å": 0, "conduction_spin_splitting_meV": 0, "conduction_spin_splitting_coefficient_α_eV_Å": 0}, "ground_state": {"method": "r²SCAN", "program": "dft", "energy_above_hull_meV_per_atom": 1, "magnetic_order": "none"}, "notes_on_the_results": {"notes": ["Without the coupling, neither edge is a threefold level that lies clear of the other bands, so no split-off energy is given."]}, "run_times": {"this_property": ["r²SCAN+SOC single point with band energies (10 atoms, 72 k-points, with a search for the band edges over many further k-points): 6 s on 16 vCPUs (AMD EPYC)."]}}